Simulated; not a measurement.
{"formula": "CuSn(NH3)2(OH)6", "space_group": "P-1", "property": "phonon spectrum", "method": {"name": "harmonic phonons by finite displacements in r²SCAN+rVV10", "program": "The DFT code for the forces and phonopy 4.13 for the interpolation, with our own scripts for the force constants and sums", "known_error": "In our tests of r²SCAN on magnetic insulators, mostly with a U, the highest optical frequency at Γ, without any longitudinal shift, was typically 1% from the measured one and at worst 35% (17 crystals), and the entropy, which lacks the spins' part, up to 22% too low (4)."}, "notes": ["The force constants are from frozen waves at 8 distinct wavevectors, on a superlattice that is at least 9 Å across.", "The LO–TO splitting is from Born charges and ε∞ found by perturbation theory with PBEsol+U, on the crystal as relaxed in PBEsol+U, with a U of 7 eV on Cu, so the longitudinal modes and the highest frequency are less sure than the rest.", "The optical frequencies at Γ are without the shift of the longitudinal modes.", "The sums over the modes are given whether or not the crystal survives to each temperature, and leave out anharmonicity, thermal expansion and the spins' part.", "An instability between the calculated wavevectors could be missed, as could a weak one to a uniform strain.", "The Debye temperature is that of a Debye spectrum with the same mean frequency, and can lie far from the usual one, which rests on the sound waves.", "The dispersion's lines are in the reciprocal axes of the conventional cell, and run from Γ up to the wave that doubles the primitive cell. A point with * is interpolated, which is least sure for the lowest branches, and can make a real mode imaginary. At ζ = 0 the longitudinal modes have their shift for that direction. On a superlattice under 10 Å across, a low mode with * can be off by half or more, as one was in our test of HfVGe.", "Wavevectors q are in the reciprocal axes of the conventional cell.", "The values leave out spin–orbit coupling.", "The remaining notes are on the crystal's structure and ground state.", "r²SCAN binds monovalent Cu in oxides too weakly against divalent Cu and the metal, by about 0.1 eV for each Cu atom in our test against measurement. So it makes Cu₂O unstable against CuO and Cu, though the real one is stable.", "Without a U, the gap in r²SCAN+rVV10 of a compound with moments on an open d shell can be several times too narrow.", "r²SCAN+rVV10 can choose the wrong magnetic order, or give one to a crystal that really has none."], "caution": "Some of these results are doubtful; see the notes after them.", "structure": {"cell": {"a": 4.8, "b": 5.536, "c": 6.584, "alpha": 107.72, "beta": 91.88, "gamma": 93.11}, "sites": [["N", "2i", 0.2541, 0.3101, 0.0541], ["H", "2i", 0.1811, 0.4747, 0.1482], ["H", "2i", 0.2313, 0.6516, 0.6261], ["H", "2i", 0.2873, 0.337, 0.9088], ["H", "2i", 0.3968, 0.9789, 0.2492], ["H", "2i", 0.4255, 0.2945, 0.548], ["H", "2i", 0.4429, 0.2932, 0.1218], ["Cu", "1a", 0, 0, 0], ["Sn", "1b", 0, 0, 0.5], ["O", "2i", 0.2108, 0.8888, 0.2161], ["O", "2i", 0.2466, 0.331, 0.6135], ["O", "2i", 0.283, 0.8329, 0.6477]], "relaxed_in": "r²SCAN+rVV10", "starting_structure": "a measured one from the Crystallography Open Database"}, "values": {"has_imaginary_modes": false, "highest_frequency_cm-1": 3587, "optical_frequencies_at_gamma_cm-1": [85, 115, 134, 152, 152, 167, 191, 195, 205, 222, 223, 249, 265, 302, 304, 306, 321, 333, 340, 374, 421, 426, 447, 470, 470, 478, 504, 541, 552, 599, 648, 663, 673, 741, 792, 838, 870, 920, 925, 1021, 1043, 1083, 1086, 1116, 1208, 1272, 1336, 1643, 1646, 1671, 1685, 3260, 3266, 3301, 3313, 3382, 3388, 3437, 3439, 3496, 3497, 3526, 3536], "highest_longitudinal_frequency_at_gamma_cm-1": 3586, "frequencies_at_zone_boundary_cm-1": {"q = (0, 1/2, 0)": [29, 51, 85, 111, 140, 145, 158, 167, 182, 189, 194, 218, 218, 241, 253, 263, 292, 297, 313, 323, 328, 333, 360, 413, 450, 460, 470, 478, 486, 502, 546, 549, 627, 631, 632, 693, 772, 777, 848, 868, 931, 936, 1000, 1043, 1079, 1097, 1158, 1161, 1291, 1326, 1641, 1649, 1670, 1681, 3264, 3266, 3310, 3351, 3385, 3395, 3439, 3448, 3495, 3501, 3528, 3534], "q = (0, 0, 1/2)": [46, 54, 61, 78, 112, 113, 160, 161, 175, 182, 198, 209, 220, 239, 264, 278, 297, 300, 309, 312, 325, 352, 382, 424, 436, 442, 465, 478, 495, 503, 544, 553, 605, 635, 671, 688, 748, 797, 838, 891, 914, 948, 1021, 1042, 1082, 1090, 1131, 1202, 1272, 1336, 1641, 1646, 1670, 1685, 3266, 3269, 3303, 3318, 3381, 3391, 3437, 3446, 3498, 3498, 3525, 3537], "q = (1/2, 1/2, 0)": [53, 88, 91, 116, 135, 138, 152, 166, 178, 191, 192, 201, 233, 234, 248, 258, 272, 283, 327, 335, 346, 355, 369, 420, 448, 461, 474, 480, 483, 515, 533, 545, 627, 631, 641, 662, 735, 802, 857, 857, 918, 927, 1020, 1030, 1089, 1091, 1152, 1175, 1286, 1336, 1647, 1653, 1656, 1686, 3262, 3265, 3307, 3323, 3391, 3397, 3438, 3448, 3495, 3496, 3537, 3559], "q = (0, 1/2, 1/2)": [55, 73, 85, 90, 109, 127, 160, 172, 185, 191, 209, 226, 228, 259, 270, 270, 283, 292, 300, 305, 336, 339, 370, 428, 441, 454, 464, 484, 486, 498, 546, 547, 623, 637, 658, 665, 776, 778, 845, 871, 929, 941, 996, 1042, 1085, 1101, 1155, 1163, 1282, 1325, 1637, 1649, 1670, 1681, 3263, 3273, 3310, 3346, 3384, 3389, 3439, 3445, 3497, 3499, 3527, 3533], "q = (1/2, 0, 0)": [60, 67, 90, 116, 118, 124, 142, 156, 170, 187, 193, 204, 223, 223, 238, 260, 267, 304, 317, 338, 342, 355, 389, 415, 439, 451, 464, 477, 482, 499, 554, 556, 610, 621, 672, 687, 757, 774, 841, 859, 907, 930, 1017, 1035, 1093, 1109, 1126, 1201, 1282, 1332, 1643, 1656, 1659, 1688, 3263, 3265, 3300, 3313, 3385, 3404, 3437, 3439, 3496, 3497, 3532, 3573], "q = (1/2, 1/2, 1/2)": [72, 94, 96, 101, 111, 124, 153, 160, 172, 202, 205, 210, 232, 241, 262, 273, 276, 288, 319, 325, 337, 356, 365, 432, 443, 444, 474, 480, 488, 513, 535, 546, 627, 633, 636, 668, 740, 791, 850, 856, 927, 935, 1016, 1029, 1093, 1094, 1147, 1179, 1283, 1336, 1646, 1647, 1657, 1686, 3264, 3265, 3309, 3324, 3392, 3392, 3439, 3448, 3496, 3496, 3537, 3550], "q = (1/2, 0, 1/2)": [73, 77, 95, 99, 107, 116, 146, 160, 171, 175, 197, 198, 219, 229, 266, 267, 297, 298, 312, 334, 334, 356, 373, 431, 431, 442, 458, 483, 492, 500, 554, 556, 615, 625, 645, 693, 764, 771, 849, 854, 903, 941, 1020, 1032, 1098, 1106, 1132, 1195, 1279, 1332, 1643, 1653, 1655, 1688, 3262, 3269, 3303, 3312, 3391, 3393, 3437, 3439, 3496, 3499, 3532, 3559]}, "dispersion_cm-1": {"(ζ, 0, 0)": {"ζ = 0": [0, 0, 0, 88, 118, 134, 152, 156, 167, 191, 196, 207, 223, 231, 249, 265, 303, 304, 321, 323, 333, 351, 374, 421, 426, 452, 470, 471, 478, 508, 552, 554, 599, 661, 663, 673, 741, 792, 838, 872, 920, 925, 1023, 1043, 1083, 1088, 1117, 1208, 1276, 1336, 1643, 1646, 1672, 1685, 3262, 3266, 3301, 3317, 3382, 3409, 3437, 3439, 3496, 3498, 3526, 3584], "ζ = 1/4*": [37, 44, 82, 91, 117, 129, 151, 155, 165, 192, 198, 202, 214, 237, 239, 262, 279, 310, 316, 334, 339, 348, 384, 419, 431, 453, 466, 475, 481, 504, 553, 556, 600, 641, 671, 680, 747, 785, 839, 865, 913, 929, 1020, 1038, 1087, 1102, 1120, 1205, 1279, 1334, 1641, 1653, 1664, 1688, 3262, 3266, 3301, 3315, 3383, 3406, 3437, 3439, 3496, 3497, 3529, 3579], "ζ = 1/2": [60, 67, 90, 116, 118, 124, 142, 156, 170, 187, 193, 204, 223, 223, 238, 260, 267, 304, 317, 338, 342, 355, 389, 415, 439, 451, 464, 477, 482, 499, 554, 556, 610, 621, 672, 687, 757, 774, 841, 859, 907, 930, 1017, 1035, 1093, 1109, 1126, 1201, 1282, 1332, 1643, 1656, 1659, 1688, 3263, 3265, 3300, 3313, 3385, 3404, 3437, 3439, 3496, 3497, 3532, 3573]}, "(0, ζ, 0)": {"ζ = 0": [0, 0, 0, 89, 115, 134, 152, 152, 167, 191, 198, 205, 222, 223, 258, 267, 302, 304, 312, 321, 333, 340, 374, 421, 426, 451, 470, 471, 479, 510, 552, 569, 599, 650, 663, 673, 741, 795, 838, 873, 925, 935, 1033, 1043, 1083, 1086, 1116, 1208, 1283, 1336, 1643, 1646, 1672, 1685, 3265, 3266, 3301, 3374, 3382, 3389, 3437, 3454, 3496, 3504, 3526, 3538], "ζ = 1/4*": [19, 34, 73, 92, 126, 144, 154, 162, 175, 194, 196, 202, 216, 237, 254, 265, 297, 301, 309, 324, 330, 337, 368, 419, 441, 453, 463, 475, 483, 510, 549, 560, 608, 636, 658, 683, 752, 789, 842, 871, 928, 935, 1014, 1045, 1079, 1095, 1127, 1194, 1287, 1332, 1641, 1648, 1671, 1683, 3264, 3268, 3305, 3361, 3387, 3391, 3438, 3451, 3495, 3502, 3527, 3536], "ζ = 1/2": [29, 51, 85, 111, 140, 145, 158, 167, 182, 189, 194, 218, 218, 241, 253, 263, 292, 297, 313, 323, 328, 333, 360, 413, 450, 460, 470, 478, 486, 502, 546, 549, 627, 631, 632, 693, 772, 777, 848, 868, 931, 936, 1000, 1043, 1079, 1097, 1158, 1161, 1291, 1326, 1641, 1649, 1670, 1681, 3264, 3266, 3310, 3351, 3385, 3395, 3439, 3448, 3495, 3501, 3528, 3534]}, "(0, 0, ζ)": {"ζ = 0": [0, 0, 0, 90, 115, 134, 152, 162, 167, 191, 196, 206, 223, 232, 249, 284, 304, 304, 317, 321, 333, 342, 374, 421, 426, 449, 470, 472, 498, 509, 545, 552, 599, 648, 663, 693, 741, 800, 838, 889, 925, 926, 1021, 1043, 1083, 1092, 1120, 1208, 1274, 1336, 1643, 1647, 1671, 1685, 3266, 3271, 3301, 3319, 3382, 3392, 3437, 3451, 3496, 3499, 3526, 3538], "ζ = 1/4*": [22, 32, 63, 86, 96, 130, 154, 158, 175, 186, 200, 208, 219, 242, 248, 288, 296, 302, 313, 318, 326, 349, 378, 423, 429, 446, 468, 475, 497, 506, 545, 553, 601, 642, 667, 691, 744, 798, 838, 891, 915, 941, 1021, 1043, 1081, 1091, 1125, 1205, 1273, 1336, 1642, 1647, 1671, 1685, 3266, 3270, 3302, 3319, 3381, 3392, 3437, 3449, 3496, 3499, 3526, 3538], "ζ = 1/2": [46, 54, 61, 78, 112, 113, 160, 161, 175, 182, 198, 209, 220, 239, 264, 278, 297, 300, 309, 312, 325, 352, 382, 424, 436, 442, 465, 478, 495, 503, 544, 553, 605, 635, 671, 688, 748, 797, 838, 891, 914, 948, 1021, 1042, 1082, 1090, 1131, 1202, 1272, 1336, 1641, 1646, 1670, 1685, 3266, 3269, 3303, 3318, 3381, 3391, 3437, 3446, 3498, 3498, 3525, 3537]}}, "density_of_states": {"bin_width_cm-1": 200, "percent_of_modes": [16, 18, 14, 9, 6, 9, 3, 0, 6, 0, 0, 0, 0, 0, 0, 0, 9, 9]}, "mean_frequency_cm-1": 1116, "mean_frequency_by_element_cm-1": {"N": 593, "H": 1709, "Cu": 193, "Sn": 195, "O": 412}, "debye_temperature_of_the_mean_frequency_K": 2141, "widest_gap_cm-1": 1571, "branch_groups": [{"branches": 23, "range_cm-1": [0, 389], "kinetic_energy_percent": {"O": 46, "H": 17, "N": 16, "Sn": 11, "Cu": 11}}, {"branches": 7, "range_cm-1": [413, 522], "kinetic_energy_percent": {"O": 67, "N": 14}}, {"branches": 2, "range_cm-1": [532, 574], "kinetic_energy_percent": {"O": 86}}, {"branches": 4, "range_cm-1": [599, 696], "kinetic_energy_percent": {"H": 87}}, {"branches": 2, "range_cm-1": [735, 810], "kinetic_energy_percent": {"H": 87, "N": 11}}, {"branches": 2, "range_cm-1": [836, 892], "kinetic_energy_percent": {"H": 96}}, {"branches": 2, "range_cm-1": [903, 949], "kinetic_energy_percent": {"H": 94}}, {"branches": 2, "range_cm-1": [996, 1046], "kinetic_energy_percent": {"H": 94}}, {"branches": 4, "range_cm-1": [1076, 1208], "kinetic_energy_percent": {"H": 95}}, {"branches": 1, "range_cm-1": [1271, 1291], "kinetic_energy_percent": {"H": 86, "N": 14}}, {"branches": 1, "range_cm-1": [1325, 1336], "kinetic_energy_percent": {"H": 87, "N": 13}}, {"branches": 3, "range_cm-1": [1637, 1674], "kinetic_energy_percent": {"H": 95}}, {"branches": 1, "range_cm-1": [1681, 1689], "kinetic_energy_percent": {"H": 95}}, {"branches": 2, "range_cm-1": [3260, 3285], "kinetic_energy_percent": {"H": 95}}, {"branches": 4, "range_cm-1": [3300, 3412], "kinetic_energy_percent": {"H": 94}}, {"branches": 2, "range_cm-1": [3437, 3460], "kinetic_energy_percent": {"H": 94}}, {"branches": 2, "range_cm-1": [3495, 3507], "kinetic_energy_percent": {"H": 92}}, {"branches": 2, "range_cm-1": [3525, 3587], "kinetic_energy_percent": {"H": 94}}], "zero_point_energy_meV_per_atom": 207.5, "vibrational_free_energy_meV_per_atom": {"50 K": 207, "100 K": 206, "200 K": 201, "298 K": 191, "600 K": 137, "1000 K": 27}, "vibrational_entropy_J_per_K_mol_atoms": {"50 K": 0.9, "100 K": 3.0, "200 K": 7.7, "298 K": 11.8, "600 K": 21.8, "1000 K": 31.0}, "isochoric_heat_capacity_J_per_K_mol_atoms": {"50 K": 1.8, "100 K": 4.6, "200 K": 9.0, "298 K": 11.9, "600 K": 16.6, "1000 K": 19.5}, "isochoric_specific_heat_at_298_K_J_per_g_K": 0.819, "mean_on_site_force_constant_N_per_m": {"N": 830, "H": 259, "Cu": 231, "Sn": 456, "O": 368}, "rms_displacement_along_one_axis_at_298_K_Å": {"N": 0.134, "H": 0.186, "Cu": 0.115, "Sn": 0.095, "O": 0.122}, "rms_displacement_along_one_axis_at_0_K_Å": {"N": 0.071, "H": 0.14, "Cu": 0.048, "Sn": 0.036, "O": 0.065}, "rms_displacement_by_axis_at_298_K_Å": {"N": {"a": 0.138, "b": 0.13, "c": 0.139}, "H": {"a": 0.179, "b": 0.183, "c": 0.197}, "Cu": {"a": 0.113, "b": 0.12, "c": 0.111}, "Sn": {"a": 0.093, "b": 0.093, "c": 0.101}, "O": {"a": 0.114, "b": 0.116, "c": 0.135}}}, "ground_state": {"method": "r²SCAN+rVV10", "program": "dft", "energy_above_hull_meV_per_atom": 17, "magnetic_order": "antiferromagnetic"}, "notes_on_the_results": {"notes": ["The zone's boundary is listed only where a wave doubles the cell. The softest mode there has 41% of its kinetic energy on Sn, 35% on O and 14% on Cu, and moves the atoms mostly along c. O moves furthest.", "The displacements are rough, since they rest on long waves that slide layers, chains or molecules past one another.", "The forces are those of its calculated antiferromagnetic order at 0 K."]}, "run_times": {"this_property": ["r²SCAN+rVV10 single point, 315 runs (spin-polarised): from 12 s (44 atoms, 96 k-points) to 89 s (88 atoms, 48 k-points) on 16 vCPUs, summing to 3.3 h.", "PBEsol+U single point, 2 runs (44 atoms, 30 k-points, spin-polarised): 8 s each on 16 vCPUs (AMD EPYC).", "PBEsol+U search for the lowest filling of the orbitals (44 atoms, 8 k-points, spin-polarised, light settings): 14 s on 4 vCPUs (AMD EPYC).", "PBEsol+U relaxation, 2 runs (44 atoms, spin-polarised): 22 s (120 k-points, 2 steps) and 26 s (30 k-points, 11 steps) on 16 vCPUs (AMD EPYC).", "PBEsol+U single point with band energies, 2 runs (44 atoms, 120 k-points, spin-polarised): 26 s (bands at 45 k-points) and 36 s (bands at 111 k-points) on 16 vCPUs (AMD EPYC).", "PBEsol+U DFPT permittivity and Born charges with their ground state (44 atoms, 60 k-points, further k-points of its own for the field's response, spin-polarised): 90 s on 16 vCPUs (AMD EPYC).", "phonopy, phonon spectrum and thermal properties from given force constants (22 atoms): 14 s on 4 vCPUs (AMD EPYC).", "phonopy, phonon density of states from given force constants (22 atoms): 7 s on 4 vCPUs (AMD EPYC).", "phonopy, phonon dispersion from given force constants (22 atoms): 2 s on 4 vCPUs (AMD EPYC).", "Together these used 54 vCPU-hours."]}}